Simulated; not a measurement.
{"property": "adsorption energy", "adsorbate": "C2H4", "adsorbate_name": "ethylene", "adsorbate_formula": "C2H4", "surface": "TiN(111), with a full layer of O in the places of the next N", "series": ["Adsorption of C2H4 on TiN(111), changing how the surface is ended"], "definition": "The energy of the slab with one adsorbate, less those of the relaxed clean slab and the free adsorbate, so that a negative one means binding. It has no zero-point, thermal or spin–orbit term.", "method": "Plane-wave PAW DFT, with a dipole correction and Gaussian smearing of 0.2 eV, extrapolated to none. r²SCAN+rVV10 relaxed the slabs at a cutoff of 570 eV with a shifted 2×2 mesh, and their energies are single points with a shifted 3×3 mesh. rev-vdW-DF2 and vdW-DF2 each relaxed the lowest structure and its references again, with no search of its own (so a looser form may be lower in it) and with the slab scaled to its own lattice, at 510 eV (570 for vdW-DF2). The free adsorbate is in a box, at Γ with 0.01 eV of smearing. The DFT code's cutoffs are the middle of a smooth edge, and its single points have its search for lower electronic states. The slab's runs have no spin.", "slab": "The slab was cut from the bulk crystal, with 7 atomic layers, of which 4 are Ti. The lowest 3 are held at the bulk's places. A held layer of O covers its back. Its cell has 48 Ti, 36 N and 24 O, and one adsorbate on one side, which is 1.08 per nm².", "search": "The learned potential PET-MAD with D3 and another learned potential proposed poses from 208 starts and 48 further moves. DFT took a few steps in 10 trials, and went on to relax 4. The search was for the whole molecule, and didn't look for its reactions, whose products may lie much lower. Starts were put in contact, so a barrier may lie between the gas and a structure here.", "known_errors": "This sort of face wasn't checked against measurements. On others r²SCAN+rVV10 mostly bound small adsorbates too strongly, with mean errors of 23% for atoms, radicals and CO on bare metals, 31% for other molecules there and 41% on bare conducting compounds. Against the RPA on its own structures, on Cu, Ru, Mo and TiN, r²SCAN+rVV10 bound molecules more strongly by 0.42 eV on average (44%, in 38 cases), and atoms and radicals by 0.45 eV (12%, in 17). rev-vdW-DF2 did so by 21% and 13%. In 70 random cases, two searches that were at least as thorough as this one differed by over 0.05 eV in five (by up to 1.2 eV, or about 50%), and in a sixth only one of them found a minimum with the molecule whole. So a lower structure is missed in a few per cent or more. In 25 cases, 1.3 to 2 times the area moved the energy by 0.02 eV on average (1%), and 0.19 at most. On ten metallic faces two more held layers moved CO's and O's energies by 0.06 eV on average (2%), and by 0.13 at most.", "notes": ["The full, ordered layer is an idealised ending."], "adsorption_energy_eV": {"r²SCAN+rVV10": -0.22, "rev-vdW-DF2": -0.18, "vdW-DF2": -0.21}, "agreement": "The 3 functionals agree on the sign. They span 0.04 eV, or 18% of r²SCAN+rVV10's value.", "in_r²SCAN+rVV10": {"geometry": {"about": "A bond here is a distance within 0.4 Å of the sum of two covalent radii, or 0.3 Å with H.", "binding": "No atom of it is within bonding distance of the surface, and it has no ordinary hydrogen bond.", "pair_that_comes_nearest_to_a_bond_ang": {"adsorbate C to surface Ti": 3.82}, "height_of_its_lowest_C_over_the_outermost_O_ang": 2.86, "its_most_changed_bonds_free_and_adsorbed_ang": {"C–C": [[1.325, 1.326]], "C–H": [[1.083, 1.084], [1.083, 1.084], [1.084, 1.084], [1.084, 1.084]]}, "largest_move_in_the_slab_but_for_H_ang": {"Ti": 0.03}, "shortest_distance_to_its_periodic_images_ang": 7.39}, "parts_of_the_energy_eV": {"straining_the_slab": 0.0, "straining_the_adsorbate": 0.0, "joining_the_two_in_those_shapes": -0.22}, "rVV10's_term_within_the_whole_eV": -0.16, "bader_charges_e": {"net_on_the_adsorbate's_atoms": 0.02}, "dipole_of_the_free_adsorbate_debye": 0.0, "work_function_clean_and_covered_eV": [5.64, 5.59], "d_band_centre_of_the_clean_site_from_the_fermi_level_eV": {"Ti": 0.69}, "vibrations": {"about": "Harmonic and unscaled. The slab is fixed. Modes against the surface are rough, and those under 100 cm⁻¹ aren't listed.", "free_per_cm": [3224, 3194, 3133, 3119, 1683, 1470, 1380, 1245, 1078, 973, 967, 831], "adsorbed_per_cm": [3219, 3190, 3128, 3115, 1676, 1466, 1375, 1241, 1072, 978, 970, 828, 130, 104], "change_of_zero_point_energy_on_adsorption_eV": 0.02}, "structure": {"about": "In Å, from the slab's nearest atom, with z along the outward normal.", "cell_ang": [[10.347, 0.0, 0.0], [-5.174, 8.961, 0.0], [0.0, 0.0, 30.0]], "adsorbate": ["C 1.43 -0.97 2.86", "C 0.29 -1.64 2.88", "H 2.36 -1.42 3.20", "H 1.48 0.05 2.50", "H -0.64 -1.20 2.53", "H 0.23 -2.66 3.24"], "nearest_atoms_of_the_slab": ["O 0.00 0.00 0.00", "O 2.59 1.49 0.00", "O 2.60 -1.50 0.00", "O 0.00 -3.00 0.00", "O -2.58 -1.50 0.01", "Ti 0.87 -1.49 -0.89", "Ti 0.87 1.50 -0.93", "Ti -1.72 0.01 -0.93", "Ti 3.46 0.01 -0.93", "Ti -1.72 -2.98 -0.93"]}}, "as_the_other_functionals_relaxed_it": {"rev-vdW-DF2": {"lattice_longer_by_percent": 0.1, "distance_from_its_C_to_Ti_ang": 3.92}, "vdW-DF2": {"lattice_longer_by_percent": 2.5, "distance_from_its_C_to_Ti_ang": 3.79, "note": "Relaxed again without the adsorbate, its slab ended 0.02 eV below its first form in this functional, and its energies count from that lower one."}}, "orbital_levels_from_the_vacuum_eV": {"about": "An empty level within 1.2 eV of the vacuum is left out.", "r²SCAN+rVV10": {"free_adsorbate": {"highest_filled": -6.95}}}, "runs_below": "They are those on the slab with its adsorbate, and any that ran out of memory. The references' had like inputs, and are left out with their warnings. The first steps were stopped after six on purpose, which the DFT code can call a failure.", "run_times": ["relaxations with a learned potential, and not DFT (114 atoms): 25 s on one shared H100.", "search for poses with the learned potential PET-MAD-S 1.6.0 and D3 (114 atoms): 969 s on 16 vCPUs (AMD EPYC).", "r²SCAN+rVV10 first steps from several poses in the DFT code, 3 runs (114 atoms): 1,101 to 2,214 s each on 8 vCPUs (Intel Xeon).", "r²SCAN+rVV10 relaxation, 4 runs (114 atoms): 91 to 689 s each on 8 vCPUs (AMD EPYC, Intel Xeon).", "r²SCAN+rVV10 forces at displaced structures, for vibrations, in the DFT code (114 atoms): 2,786 s on 8 vCPUs (AMD EPYC).", "run in the DFT code that needed more memory, 2 runs: 558 to 599 s each on 8 vCPUs (AMD EPYC).", "r²SCAN+rVV10 single point (114 atoms): 283 s on 16 vCPUs (AMD EPYC).", "r²SCAN+rVV10 single point, 2 runs (114 atoms): 597 to 856 s each on 8 vCPUs (AMD EPYC, Intel Xeon).", "rev-vdW-DF2 relaxation (114 atoms): 515 s on 8 vCPUs (AMD EPYC).", "rev-vdW-DF2 single point (114 atoms): 93 s on 8 vCPUs (AMD EPYC).", "vdW-DF2 relaxation (114 atoms): 671 s on 8 vCPUs (Intel Xeon).", "vdW-DF2 single point (114 atoms): 143 s on 8 vCPUs (AMD EPYC)."]}